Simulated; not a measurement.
{"formula": "Mn(NH3)2Cl2", "space_group": "C2/m", "property": "band gap", "method": {"name": "HSE06, without phonons or spin–orbit coupling", "program": "dft"}, "notes": ["Whether the gap is direct is judged in the zone of the magnetic cell, which is twice as large as the crystal's primitive cell and folds its bands.", "Excitations within a partly filled d shell can absorb light far below this gap.", "The remaining notes are on the crystal's structure and ground state.", "r²SCAN+U+rVV10 can choose the wrong magnetic order, or give one to a crystal that really has none."], "structure": {"cell": {"a": 8.111, "b": 8.037, "c": 3.802, "beta": 90.69}, "sites": [["Mn", "2a", 0, 0, 0], ["N", "4i", 0.2697, 0, 0.0086], ["H", "4i", 0.3206, 0, 0.7656], ["H", "8j", 0.1822, 0.3986, 0.8651], ["Cl", "4h", 0, 0.2213, 0.5]], "relaxed_in": "r²SCAN+U+rVV10 (U = 1.7 eV on Mn)", "starting_structure": "a calculated one from the Materials Project"}, "values": {"band_gap_eV": 4.76, "gap_type": "indirect", "least_direct_gap_eV": 5.03, "sizes_of_the_largest_moments_within_atomic_spheres_μB": {"Mn": 4.26}}, "ground_state": {"method": "r²SCAN+U+rVV10", "program": "dft", "energy_above_hull_meV_per_atom": 0, "band_gap_eV": 3.85, "magnetic_order": "antiferromagnetic"}, "notes_on_the_results": {"notes": ["The remaining notes are on the crystal's structure and ground state.", "The crystal's relaxation began in space group C2 with 11 atoms in the primitive cell, and ended within 0.03 Å of the higher symmetry of space group C2/m."], "on_the_method": {"known_error": "We have no test on such salts of divalent manganese, and in our tests on ten ionic halides without moments, to which it gave 4 to 6 eV, HSE06 was 1.1 to 2.6 eV narrower than the measured band gap."}}, "run_times": {"this_property": ["HSE06 single point with band energies (22 atoms, 30 k-points, bands at 5 k-points, spin-polarised): 89 s on 16 vCPUs (Intel Xeon)."]}}